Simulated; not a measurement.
{"material": "amorphous Al₀.₈Sc₀.₂O₁.₅ on GaAs", "family": "amorphous insulators on silicon, germanium and other cubic channels", "design": {"channel": "GaAs", "host": "Al", "guest": "Sc", "share": 0.2, "nitrogen": 0}, "what": "one periodic stack of amorphous Al₀.₈Sc₀.₂O₁.₅ and GaAs(001), with two interfaces", "formula": "Al48Ga48Sc12As40O102", "method": "A stack is periodic, with two abrupt interfaces on GaAs(001), and has no native oxide, interlayer, hydrogen or fixed charge. Both of the channel's faces end in Ga. The insulator has just enough extra anions to take the electrons of the faces' cut bonds. The insulator was melted and quenched between the faces by the learned potential PET-MAD, with every mass set to 25 u, under restraints that keep the channel whole, its back bonds free of anions, the anions apart and the film unpolarised. Then r²SCAN relaxed it for up to about eight steps at one k-point, with the channel's inner planes held, and lined up the two sides by the potentials at their atoms. The insulator's edges are medians over 6 cells of the glass alone, which PET-MAD quenched and r²SCAN relaxed. They are from PBE0 with 1/ε∞ of exact exchange, in one snapshot of PET-MAD's zero-point and 300 K vibrations. The channel's edges are HSE06's at r²SCAN's lattice, with the valence edge raised as spin–orbit coupling raises r²SCAN's. The code is our DFT code, but for the channel's lattice and spin–orbit shift and the glass's ε∞, which are VASP's.", "check_against_measurements": {"summary": "This method failed its check, against internal photoemission from one group on 12 channels and photoemission from seven groups on silicon. Between channels, a change in the insulator's conduction edge over the channel's valence edge was 0.68 eV off (root mean square), where 0.5 was allowed and predicting no change gives 0.70. A change of insulator was 0.69 eV off for electrons, against 0.64, and 0.87 for holes, against 0.92. Without silica, both were about twice as far off as predicting no change. Against internal photoemission, the conduction edges of insulators other than silica lay 0.5 eV too low on silicon, on average, and 0.5 eV too high on germanium. Barriers for holes were 0.7 eV too high on average, and Al₂O₃'s and HfO₂'s on silicon 0.9 to 2.3 eV too high. Nine of the alloy channels weren't compared, SiGe among them. The channel's gap, which the barrier for electrons subtracts, is unchecked, as are the density, the permittivity and the bonds.", "properties": {}}, "caveats": ["The potential feels no long-range field, and it sets where the ions near the interface end up, and so the interface's dipole. Melting eight pairs again in r²SCAN moved their mean barriers by up to 0.7 eV, and the standard errors leave that out.", "A stack has a gap if r²SCAN gives it over 0.3 eV at its one k-point. The others are averaged in, and the mean is unsound if they are the majority.", "By our own rule, a cell is partly crystallised if its cations' strongest Bragg peak is over half a perfect crystal's. Glassy ones have 0.15 to 0.4 of it, and some lie between.", "The hybrid's gaps of these glasses can miss those of real films by about 2 eV either way. Silica's is 9.9 eV against a measured 8.9 (Afanas'ev and Stesmans, 2000)."], "against_photoemission": "This very pair wasn't compared. In the check's Al₂O₃ on GaAs, the insulator's conduction edge over the channel's valence edge is 0.12 eV below one group's measured value, and the barrier for holes is 1.19 eV above what follows from that group's gap of the insulator. This design may miss by another amount.", "this_stack": {"electron_barrier_ev": 1.925, "hole_barrier_ev": 3.828, "r2scan_gap_at_one_k_point_ev": 1.777}, "mean_of_all_stacks": {"electron_barrier_ev": 2.319, "hole_barrier_ev": 3.432, "percent_with_a_gap": 100.0}, "partly_crystallised": false, "strongest_bragg_peak_of_the_cations": 0.171, "mean_atom_of_the_channel_faces": {"bonds_to_insulator_anions": 2.062, "bonds_to_insulator_cations": 0.25, "bonds_along_the_face": 0.0, "share_with_under_four_bonds": 0.0}, "largest_force_left_ev_angstrom": 0.068, "quench_ps": 13.8, "structure_from_learned_potential": {"lattice_angstrom": [[11.336, 0.0, 0.0], [0.0, 11.336, 0.0], [0.0, 0.0, 31.417]], "sites_fractional": [["Ga", 0.9886, 0.9993, 0.4493], ["Ga", 0.2749, 0.2837, 0.4673], ["Ga", 0.0357, 0.5383, 0.4609], ["Ga", 0.2592, 0.7292, 0.4381], ["Ga", 0.535, 0.0461, 0.4571], ["Ga", 0.7587, 0.2402, 0.4486], ["Ga", 0.5031, 0.4979, 0.4483], ["Ga", 0.7591, 0.7753, 0.4532], ["As", 0.1338, 0.385, 0.4122], ["As", 0.3781, 0.1419, 0.4134], ["As", 0.1342, 0.8832, 0.4065], ["As", 0.3873, 0.6128, 0.3976], ["As", 0.6365, 0.3756, 0.4067], ["As", 0.8814, 0.1262, 0.4015], ["As", 0.623, 0.8879, 0.4085], ["As", 0.88, 0.6309, 0.4132], ["Ga", 0.009, 0.2613, 0.3622], ["Ga", 0.2588, 0.0097, 0.3631], ["Ga", 0.0037, 0.7541, 0.3632], ["Ga", 0.2447, 0.4946, 0.3591], ["Ga", 0.5024, 0.253, 0.3628], ["Ga", 0.7509, 0.0008, 0.3598], ["Ga", 0.5062, 0.7577, 0.3599], ["Ga", 0.7577, 0.5054, 0.3631], ["As", 0.125, 0.125, 0.3157], ["As", 0.375, 0.375, 0.3157], ["As", 0.125, 0.625, 0.3157], ["As", 0.375, 0.875, 0.3157], ["As", 0.625, 0.125, 0.3157], ["As", 0.875, 0.375, 0.3157], ["As", 0.625, 0.625, 0.3157], ["As", 0.875, 0.875, 0.3157], ["Ga", 0.0, 0.0, 0.2706], ["Ga", 0.25, 0.25, 0.2706], ["Ga", 0.0, 0.5, 0.2706], ["Ga", 0.25, 0.75, 0.2706], ["Ga", 0.5, 0.0, 0.2706], ["Ga", 0.75, 0.25, 0.2706], ["Ga", 0.5, 0.5, 0.2706], ["Ga", 0.75, 0.75, 0.2706], ["As", 0.125, 0.375, 0.2255], ["As", 0.375, 0.125, 0.2255], ["As", 0.125, 0.875, 0.2255], ["As", 0.375, 0.625, 0.2255], ["As", 0.625, 0.375, 0.2255], ["As", 0.875, 0.125, 0.2255], ["As", 0.625, 0.875, 0.2255], ["As", 0.875, 0.625, 0.2255], ["Ga", 0.0, 0.25, 0.1804], ["Ga", 0.25, 0.0, 0.1804], ["Ga", 0.0, 0.75, 0.1804], ["Ga", 0.25, 0.5, 0.1804], ["Ga", 0.5, 0.25, 0.1804], ["Ga", 0.75, 0.0, 0.1804], ["Ga", 0.5, 0.75, 0.1804], ["Ga", 0.75, 0.5, 0.1804], ["As", 0.125, 0.125, 0.1353], ["As", 0.375, 0.375, 0.1353], ["As", 0.125, 0.625, 0.1353], ["As", 0.375, 0.875, 0.1353], ["As", 0.625, 0.125, 0.1353], ["As", 0.875, 0.375, 0.1353], ["As", 0.625, 0.625, 0.1353], ["As", 0.875, 0.875, 0.1353], ["Ga", 0.0018, 0.0016, 0.0883], ["Ga", 0.2485, 0.2524, 0.0889], ["Ga", 0.9987, 0.5032, 0.0914], ["Ga", 0.253, 0.7467, 0.0858], ["Ga", 0.4993, 0.0033, 0.0915], ["Ga", 0.7488, 0.2468, 0.0891], ["Ga", 0.4965, 0.5075, 0.0889], ["Ga", 0.7446, 0.7526, 0.0917], ["As", 0.1269, 0.3877, 0.045], ["As", 0.3867, 0.1331, 0.0447], ["As", 0.1284, 0.8794, 0.0395], ["As", 0.3869, 0.6321, 0.0353], ["As", 0.6198, 0.3771, 0.0469], ["As", 0.8808, 0.1292, 0.0416], ["As", 0.6258, 0.8844, 0.047], ["As", 0.8686, 0.6275, 0.0495], ["Ga", 0.9858, 0.2838, 0.0004], ["Ga", 0.2848, 0.9934, 0.0005], ["Ga", 0.9692, 0.7698, 0.0033], ["Ga", 0.2656, 0.4877, 0.9946], ["Ga", 0.4789, 0.2895, 0.9967], ["Ga", 0.7637, 0.9896, 0.9999], ["Ga", 0.5082, 0.7886, 0.9918], ["Ga", 0.7671, 0.4778, 0.0044], ["O", 0.4056, 0.3916, 0.4784], ["Al", 0.4317, 0.0381, 0.7], ["O", 0.3873, 0.8841, 0.9715], ["Al", 0.9489, 0.3174, 0.9073], ["O", 0.7473, 0.3133, 0.8097], ["Sc", 0.4656, 0.3479, 0.6824], ["O", 0.1831, 0.5237, 0.7648], ["O", 0.1596, 0.0441, 0.6853], ["O", 0.9721, 0.8839, 0.55], ["O", 0.5842, 0.0279, 0.7179], ["O", 0.7889, 0.6656, 0.8868], ["O", 0.7118, 0.1499, 0.646], ["O", 0.7742, 0.0277, 0.5484], ["O", 0.353, 0.4156, 0.8133], ["Al", 0.672, 0.1992, 0.9239], ["O", 0.8469, 0.2662, 0.4983], ["Al", 0.7172, 0.4612, 0.8304], ["Al", 0.9909, 0.3133, 0.5177], ["O", 0.9984, 0.2892, 0.6677], ["O", 0.6455, 0.1558, 0.8689], ["Sc", 0.5085, 0.78, 0.5102], ["Al", 0.0004, 0.7814, 0.5938], ["O", 0.2042, 0.9047, 0.5224], ["O", 0.0311, 0.0765, 0.4972], ["Al", 0.9247, 0.2596, 0.6147], ["O", 0.8646, 0.4082, 0.6236], ["Al", 0.3552, 0.945, 0.9194], ["Al", 0.6212, 0.9338, 0.7609], ["Sc", 0.2055, 0.2658, 0.567], ["O", 0.189, 0.2325, 0.6312], ["Al", 0.6265, 0.5755, 0.6639], ["O", 0.7839, 0.6624, 0.7503], ["O", 0.3573, 0.6215, 0.6205], ["O", 0.4492, 0.5328, 0.9257], ["O", 0.1586, 0.3056, 0.7208], ["O", 0.4961, 0.9843, 0.8942], ["Al", 0.0488, 0.5792, 0.9241], ["Al", 0.3714, 0.0455, 0.7824], ["Al", 0.111, 0.0974, 0.632], ["O", 0.395, 0.6311, 0.7781], ["Al", 0.6334, 0.6482, 0.756], ["O", 0.6302, 0.3016, 0.721], ["O", 0.6152, 0.9722, 0.6184], ["Sc", 0.4721, 0.3149, 0.5341], ["Al", 0.8015, 0.2025, 0.8488], ["O", 0.2037, 0.0248, 0.7841], ["Al", 0.8772, 0.9326, 0.846], ["O", 0.7122, 0.7923, 0.5123], ["O", 0.6151, 0.8075, 0.9457], ["O", 0.9785, 0.4641, 0.9004], ["O", 0.6838, 0.5504, 0.9605], ["O", 0.1522, 0.4609, 0.5977], ["O", 0.2972, 0.3589, 0.8904], ["O", 0.4225, 0.0642, 0.5938], ["O", 0.0238, 0.2794, 0.5707], ["O", 0.8711, 0.8967, 0.4699], ["O", 0.5733, 0.7877, 0.7603], ["Al", 0.642, 0.9388, 0.9158], ["O", 0.8029, 0.2452, 0.5786], ["O", 0.5511, 0.6078, 0.7107], ["O", 0.3372, 0.1891, 0.5194], ["Sc", 0.4105, 0.7517, 0.7302], ["O", 0.3313, 0.3407, 0.978], ["Al", 0.8853, 0.0442, 0.76], ["O", 0.2663, 0.6094, 0.8598], ["O", 0.0469, 0.6823, 0.8785], ["Sc", 0.3433, 0.0214, 0.5397], ["O", 0.1972, 0.2647, 0.797], ["Sc", 0.7964, 0.0091, 0.6129], ["Al", 0.2004, 0.7507, 0.5174], ["Sc", 0.208, 0.8718, 0.6736], ["O", 0.4003, 0.3997, 0.7382], ["O", 0.886, 0.3951, 0.7429], ["Al", 0.4587, 0.4839, 0.7805], ["Al", 0.2994, 0.2767, 0.8415], ["O", 0.2642, 0.8553, 0.891], ["O", 0.6481, 0.1532, 0.4831], ["O", 0.3024, 0.4144, 0.6625], ["Al", 0.8833, 0.7913, 0.7625], ["O", 0.0571, 0.5164, 0.6817], ["Al", 0.152, 0.3578, 0.6628], ["Al", 0.2571, 0.6172, 0.8033], ["O", 0.3985, 0.1534, 0.8279], ["O", 0.1445, 0.3032, 0.5035], ["O", 0.766, 0.9265, 0.8837], ["Al", 0.8893, 0.5484, 0.7623], ["Al", 0.3155, 0.51, 0.9015], ["Al", 0.8282, 0.8985, 0.5244], ["O", 0.4921, 0.1687, 0.6665], ["Sc", 0.7727, 0.7043, 0.9434], ["O", 0.8088, 0.2467, 0.9069], ["O", 0.199, 0.5438, 0.9416], ["O", 0.478, 0.9599, 0.5024], ["O", 0.5131, 0.632, 0.5471], ["Al", 0.6585, 0.1569, 0.6979], ["O", 0.8885, 0.7882, 0.8199], ["Al", 0.109, 0.9017, 0.7964], ["Al", 0.5656, 0.1275, 0.6155], ["O", 0.1658, 0.0684, 0.5778], ["Al", 0.3039, 0.4827, 0.6118], ["O", 0.6126, 0.5193, 0.7899], ["O", 0.1171, 0.6924, 0.5588], ["Al", 0.64, 0.5644, 0.5275], ["Al", 0.1862, 0.7476, 0.8669], ["Al", 0.7547, 0.2999, 0.7539], ["Al", 0.9949, 0.286, 0.7228], ["Al", 0.1806, 0.1294, 0.7355], ["Sc", 0.2254, 0.2336, 0.9304], ["Al", 0.2549, 0.377, 0.7627], ["O", 0.7846, 0.603, 0.6605], ["O", 0.7415, 0.5763, 0.57], ["O", 0.963, 0.6637, 0.9588], ["O", 0.6763, 0.0596, 0.9526], ["O", 0.5755, 0.3057, 0.9467], ["Al", 0.5867, 0.4672, 0.9256], ["Sc", 0.7056, 0.3892, 0.5922], ["Al", 0.9042, 0.658, 0.8527], ["O", 0.9936, 0.6607, 0.7491], ["Al", 0.0829, 0.9912, 0.5385], ["O", 0.2266, 0.7245, 0.7109], ["Al", 0.4724, 0.6853, 0.5958], ["O", 0.8568, 0.5373, 0.8175], ["Sc", 0.0819, 0.1462, 0.8293], ["O", 0.6012, 0.612, 0.4747], ["O", 0.0167, 0.1504, 0.7524], ["O", 0.0526, 0.255, 0.9458], ["Al", 0.1221, 0.6107, 0.7213], ["O", 0.8698, 0.3772, 0.9794], ["O", 0.8464, 0.8596, 0.9792], ["O", 0.836, 0.8212, 0.6076], ["O", 0.7782, 0.9177, 0.7557], ["O", 0.1822, 0.7647, 0.8089], ["O", 0.8448, 0.0699, 0.8166], ["O", 0.9938, 0.9099, 0.757], ["O", 0.0356, 0.962, 0.842], ["O", 0.6495, 0.4411, 0.877], ["O", 0.3413, 0.741, 0.4912], ["O", 0.0931, 0.8484, 0.6314], ["O", 0.3611, 0.376, 0.576], ["Al", 0.7318, 0.177, 0.5349], ["O", 0.3914, 0.9147, 0.6631], ["O", 0.9545, 0.097, 0.6246], ["O", 0.2826, 0.0668, 0.9462], ["Al", 0.0564, 0.5493, 0.5666], ["O", 0.9977, 0.4821, 0.5179], ["O", 0.9591, 0.2477, 0.8543], ["Al", 0.7606, 0.6857, 0.6098], ["O", 0.5857, 0.4369, 0.6432], ["O", 0.9597, 0.6247, 0.605], ["Al", 0.5236, 0.0802, 0.8491], ["O", 0.5926, 0.2133, 0.569], ["O", 0.1366, 0.6651, 0.4736], ["O", 0.7952, 0.1576, 0.7338], ["O", 0.3443, 0.1356, 0.7345], ["Al", 0.924, 0.53, 0.6488], ["O", 0.6249, 0.4115, 0.5324], ["O", 0.4368, 0.8267, 0.5748], ["O", 0.6033, 0.695, 0.6274], ["O", 0.3831, 0.9214, 0.7435], ["O", 0.2012, 0.171, 0.8721], ["Al", 0.4696, 0.9279, 0.6141], ["O", 0.5335, 0.0025, 0.801]]}, "structure_after_r2scan": {"lattice_angstrom": [[11.336, 0.0, 0.0], [0.0, 11.336, 0.0], [0.0, 0.0, 31.417]], "sites_fractional": [["Ga", 0.985, 0.992, 0.4488], ["Ga", 0.2691, 0.2739, 0.4668], ["Ga", 0.0302, 0.5309, 0.4606], ["Ga", 0.2541, 0.7233, 0.4382], ["Ga", 0.5315, 0.0353, 0.4568], ["Ga", 0.7535, 0.2336, 0.4488], ["Ga", 0.4955, 0.4882, 0.4483], ["Ga", 0.7558, 0.7698, 0.4515], ["As", 0.1309, 0.3811, 0.4121], ["As", 0.3761, 0.1356, 0.4133], ["As", 0.1322, 0.8787, 0.4066], ["As", 0.3843, 0.6089, 0.3978], ["As", 0.6334, 0.3707, 0.4068], ["As", 0.8795, 0.123, 0.4016], ["As", 0.6214, 0.8838, 0.4073], ["As", 0.8768, 0.6253, 0.4128], ["Ga", 0.0071, 0.2588, 0.3622], ["Ga", 0.2572, 0.007, 0.3631], ["Ga", 0.0009, 0.7506, 0.3632], ["Ga", 0.242, 0.4922, 0.359], ["Ga", 0.4996, 0.2493, 0.3628], ["Ga", 0.7496, 0.9991, 0.3595], ["Ga", 0.5034, 0.7545, 0.36], ["Ga", 0.7544, 0.502, 0.363], ["As", 0.125, 0.125, 0.3157], ["As", 0.375, 0.375, 0.3157], ["As", 0.125, 0.625, 0.3157], ["As", 0.375, 0.875, 0.3157], ["As", 0.625, 0.125, 0.3157], ["As", 0.875, 0.375, 0.3157], ["As", 0.625, 0.625, 0.3157], ["As", 0.875, 0.875, 0.3157], ["Ga", 0.0, 0.0, 0.2706], ["Ga", 0.25, 0.25, 0.2706], ["Ga", 0.0, 0.5, 0.2706], ["Ga", 0.25, 0.75, 0.2706], ["Ga", 0.5, 0.0, 0.2706], ["Ga", 0.75, 0.25, 0.2706], ["Ga", 0.5, 0.5, 0.2706], ["Ga", 0.75, 0.75, 0.2706], ["As", 0.125, 0.375, 0.2255], ["As", 0.375, 0.125, 0.2255], ["As", 0.125, 0.875, 0.2255], ["As", 0.375, 0.625, 0.2255], ["As", 0.625, 0.375, 0.2255], ["As", 0.875, 0.125, 0.2255], ["As", 0.625, 0.875, 0.2255], ["As", 0.875, 0.625, 0.2255], ["Ga", 0.0, 0.25, 0.1804], ["Ga", 0.25, 0.0, 0.1804], ["Ga", 0.0, 0.75, 0.1804], ["Ga", 0.25, 0.5, 0.1804], ["Ga", 0.5, 0.25, 0.1804], ["Ga", 0.75, 0.0, 0.1804], ["Ga", 0.5, 0.75, 0.1804], ["Ga", 0.75, 0.5, 0.1804], ["As", 0.125, 0.125, 0.1353], ["As", 0.375, 0.375, 0.1353], ["As", 0.125, 0.625, 0.1353], ["As", 0.375, 0.875, 0.1353], ["As", 0.625, 0.125, 0.1353], ["As", 0.875, 0.375, 0.1353], ["As", 0.625, 0.625, 0.1353], ["As", 0.875, 0.875, 0.1353], ["Ga", 0.0023, 0.9989, 0.0882], ["Ga", 0.2487, 0.2507, 0.0892], ["Ga", 0.9988, 0.5019, 0.0912], ["Ga", 0.2527, 0.7449, 0.0859], ["Ga", 0.5001, 0.0016, 0.0915], ["Ga", 0.7495, 0.2443, 0.0893], ["Ga", 0.4971, 0.505, 0.089], ["Ga", 0.7455, 0.7508, 0.0918], ["As", 0.1224, 0.3806, 0.0448], ["As", 0.3827, 0.1268, 0.0445], ["As", 0.124, 0.8724, 0.0392], ["As", 0.3822, 0.6235, 0.0353], ["As", 0.6156, 0.3694, 0.0471], ["As", 0.8765, 0.1219, 0.0414], ["As", 0.6221, 0.8775, 0.047], ["As", 0.8636, 0.62, 0.049], ["Ga", 0.9803, 0.2752, 0.0004], ["Ga", 0.2813, 0.9834, 0.0012], ["Ga", 0.9644, 0.7605, 0.0027], ["Ga", 0.2597, 0.4769, 0.9944], ["Ga", 0.4724, 0.2797, 0.9969], ["Ga", 0.759, 0.9799, 0.9997], ["Ga", 0.5027, 0.7762, 0.993], ["Ga", 0.7617, 0.4685, 0.004], ["O", 0.3995, 0.3806, 0.4783], ["Al", 0.4217, 0.0218, 0.7002], ["O", 0.3821, 0.8727, 0.9727], ["Al", 0.9398, 0.3032, 0.9074], ["O", 0.738, 0.2959, 0.8099], ["Sc", 0.4575, 0.3327, 0.6827], ["O", 0.1737, 0.5059, 0.7653], ["O", 0.1498, 0.0293, 0.6859], ["O", 0.9637, 0.8696, 0.5499], ["O", 0.5744, 0.0109, 0.718], ["O", 0.7821, 0.6495, 0.8877], ["O", 0.7026, 0.1354, 0.646], ["O", 0.7666, 0.0146, 0.5481], ["O", 0.3434, 0.3949, 0.8133], ["Al", 0.6624, 0.1856, 0.9237], ["O", 0.8415, 0.2575, 0.4982], ["Al", 0.7076, 0.4439, 0.8304], ["Al", 0.9855, 0.3036, 0.5173], ["O", 0.9888, 0.2725, 0.6676], ["O", 0.6362, 0.1397, 0.8687], ["Sc", 0.5039, 0.7651, 0.5092], ["Al", 0.9925, 0.7682, 0.594], ["O", 0.1968, 0.8916, 0.5214], ["O", 0.0245, 0.0647, 0.4978], ["Al", 0.9163, 0.2451, 0.614], ["O", 0.8567, 0.3938, 0.6234], ["Al", 0.348, 0.9293, 0.9202], ["Al", 0.6113, 0.9157, 0.7609], ["Sc", 0.1972, 0.2488, 0.5667], ["O", 0.179, 0.216, 0.6311], ["Al", 0.6169, 0.5613, 0.6635], ["O", 0.774, 0.6444, 0.7504], ["O", 0.3513, 0.6035, 0.6207], ["O", 0.4406, 0.5182, 0.9262], ["O", 0.1483, 0.2881, 0.721], ["O", 0.4882, 0.9673, 0.8944], ["Al", 0.04, 0.564, 0.9241], ["Al", 0.3612, 0.0264, 0.7828], ["Al", 0.1021, 0.08, 0.632], ["O", 0.3852, 0.6119, 0.7787], ["Al", 0.6235, 0.6302, 0.756], ["O", 0.62, 0.2841, 0.7213], ["O", 0.6058, 0.957, 0.6186], ["Sc", 0.4638, 0.3004, 0.5338], ["Al", 0.7927, 0.1854, 0.8491], ["O", 0.194, 0.0058, 0.7843], ["Al", 0.8675, 0.9144, 0.8464], ["O", 0.7066, 0.7836, 0.5104], ["O", 0.6087, 0.7945, 0.9469], ["O", 0.971, 0.4495, 0.8992], ["O", 0.6761, 0.5389, 0.9603], ["O", 0.1441, 0.4475, 0.5978], ["O", 0.29, 0.3424, 0.8904], ["O", 0.4151, 0.0499, 0.5931], ["O", 0.0157, 0.2669, 0.5701], ["O", 0.8671, 0.889, 0.4687], ["O", 0.5629, 0.7696, 0.7607], ["Al", 0.6342, 0.9245, 0.9165], ["O", 0.7944, 0.2319, 0.5782], ["O", 0.5414, 0.5911, 0.7105], ["O", 0.3314, 0.1743, 0.5186], ["Sc", 0.4006, 0.7332, 0.7311], ["O", 0.3238, 0.3292, 0.978], ["Al", 0.8753, 0.0265, 0.7603], ["O", 0.2592, 0.5925, 0.8599], ["O", 0.0392, 0.6658, 0.878], ["Sc", 0.3375, 0.0058, 0.5386], ["O", 0.1885, 0.244, 0.7968], ["Sc", 0.7873, 0.9939, 0.6128], ["Al", 0.1941, 0.7377, 0.5175], ["Sc", 0.198, 0.857, 0.6747], ["O", 0.3896, 0.383, 0.7382], ["O", 0.8754, 0.3775, 0.7429], ["Al", 0.4486, 0.4649, 0.781], ["Al", 0.2897, 0.2581, 0.8419], ["O", 0.2566, 0.838, 0.8922], ["O", 0.6437, 0.1433, 0.4824], ["O", 0.2929, 0.3962, 0.6624], ["Al", 0.8732, 0.7734, 0.7628], ["O", 0.0472, 0.5005, 0.6818], ["Al", 0.1428, 0.3396, 0.6633], ["Al", 0.247, 0.5999, 0.8037], ["O", 0.3879, 0.1339, 0.8284], ["O", 0.1389, 0.2904, 0.5033], ["O", 0.7579, 0.9099, 0.8844], ["Al", 0.8798, 0.5307, 0.7626], ["Al", 0.3076, 0.4934, 0.9018], ["Al", 0.8226, 0.8883, 0.523], ["O", 0.4834, 0.1532, 0.6666], ["Sc", 0.7667, 0.693, 0.9439], ["O", 0.7996, 0.2321, 0.9069], ["O", 0.1906, 0.5292, 0.9413], ["O", 0.4716, 0.9457, 0.5008], ["O", 0.5063, 0.6187, 0.5472], ["Al", 0.6478, 0.1403, 0.6978], ["O", 0.8779, 0.7701, 0.82], ["Al", 0.0988, 0.8835, 0.7967], ["Al", 0.5568, 0.1128, 0.6152], ["O", 0.1577, 0.0531, 0.5778], ["Al", 0.2952, 0.4659, 0.612], ["O", 0.6024, 0.5013, 0.7898], ["O", 0.1104, 0.68, 0.5588], ["Al", 0.6323, 0.5503, 0.5275], ["Al", 0.1791, 0.7307, 0.8674], ["Al", 0.7444, 0.2821, 0.7542], ["Al", 0.9837, 0.2673, 0.7225], ["Al", 0.1709, 0.1133, 0.7365], ["Sc", 0.2181, 0.22, 0.9313], ["Al", 0.245, 0.3584, 0.7631], ["O", 0.7754, 0.5876, 0.6599], ["O", 0.7341, 0.5642, 0.5698], ["O", 0.9575, 0.653, 0.9584], ["O", 0.6684, 0.0467, 0.9525], ["O", 0.5686, 0.2937, 0.9469], ["Al", 0.5793, 0.4545, 0.9259], ["Sc", 0.6985, 0.3758, 0.5921], ["Al", 0.8956, 0.64, 0.8531], ["O", 0.9842, 0.6429, 0.7497], ["Al", 0.0756, 0.9768, 0.5384], ["O", 0.2168, 0.707, 0.7112], ["Al", 0.4632, 0.6714, 0.5955], ["O", 0.8467, 0.5199, 0.8177], ["Sc", 0.0726, 0.1276, 0.8303], ["O", 0.5925, 0.6012, 0.4752], ["O", 0.0065, 0.1326, 0.7526], ["O", 0.0448, 0.2419, 0.9457], ["Al", 0.1124, 0.5931, 0.7218], ["O", 0.8662, 0.3697, 0.9789], ["O", 0.8425, 0.851, 0.9788], ["O", 0.829, 0.8075, 0.6091], ["O", 0.7683, 0.9, 0.7554], ["O", 0.1744, 0.7479, 0.8093], ["O", 0.835, 0.0522, 0.8168], ["O", 0.9839, 0.892, 0.7573], ["O", 0.0255, 0.9439, 0.8421], ["O", 0.6389, 0.4268, 0.8769], ["O", 0.3354, 0.7276, 0.4916], ["O", 0.0858, 0.8384, 0.6311], ["O", 0.3518, 0.3592, 0.5762], ["Al", 0.724, 0.1638, 0.5347], ["O", 0.3798, 0.9019, 0.6627], ["O", 0.9454, 0.082, 0.6238], ["O", 0.2774, 0.0536, 0.9464], ["Al", 0.0503, 0.5371, 0.5669], ["O", 0.9939, 0.4721, 0.5174], ["O", 0.9497, 0.2306, 0.8544], ["Al", 0.7521, 0.6725, 0.61], ["O", 0.577, 0.422, 0.643], ["O", 0.9528, 0.6116, 0.6053], ["Al", 0.5146, 0.0623, 0.849], ["O", 0.5842, 0.1975, 0.5684], ["O", 0.1302, 0.6577, 0.4726], ["O", 0.7857, 0.1402, 0.7338], ["O", 0.3351, 0.1177, 0.7351], ["Al", 0.9155, 0.5155, 0.6486], ["O", 0.6169, 0.3978, 0.5324], ["O", 0.4273, 0.8128, 0.5747], ["O", 0.5944, 0.681, 0.6271], ["O", 0.3726, 0.9028, 0.7434], ["O", 0.1909, 0.156, 0.8729], ["Al", 0.4597, 0.9138, 0.6141], ["O", 0.5231, 0.9839, 0.8009]]}, "definitions": "The barrier for holes is the channel's valence edge less the insulator's, and that for electrons is the insulator's conduction edge less the channel's. By our own rule, the glass's valence edge passes over one filled level for every 20 anions, which in oxides usually puts it 0.2 to 0.7 eV under the highest, and with nitrogen can put it further. Its conduction edge passes over up to as many empty levels that are spread over fewer than ten atoms.", "run_times": ["r²SCAN and HSE06 on the channel's crystal in our DFT code (8 atoms): 46 s on 16 vCPUs (Intel Xeon).", "melt, quench and vibrations of the glass with PET-MAD, 6 runs (125 atoms): 2,991 to 3,122 s each on 4 vCPUs (AMD EPYC).", "r²SCAN relaxation of the glass in our DFT code, 6 runs (125 atoms): 108 to 453 s each on 16 vCPUs (AMD EPYC, Intel Xeon).", "levels of the glass in our DFT code, once with HSE06 and twice with dielectric-dependent PBE0, 6 runs (125 atoms): 178 to 411 s each on 16 vCPUs (AMD EPYC, Intel Xeon).", "melt and quench of the insulator on the channel with PET-MAD, 10 runs (250 atoms): 623 to 1,320 s each on 16 vCPUs (AMD EPYC, Intel Xeon).", "r²SCAN relaxation of the stack in our DFT code, 10 runs (250 atoms): 153 to 406 s each on 16 vCPUs (AMD EPYC, Intel Xeon)."]}